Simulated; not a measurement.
{"formula": "CaGe4O9", "space_group": "C2", "property": "point defect", "of": {"defect": "Cr on Ge's site", "site": ["Ge", "4c", 0.2249, 0.286, 0.3173]}, "method": {"name": "HSE06 supercell at one k-point, with the atoms held where r²SCAN left them after a search in PBEsol, and corrected for its size", "program": "VASP 6.6.1, with our DFT code for the band gap and the permittivities, and pydefect 0.10.1 for the correction", "known_error": "Twelve levels of V to Ni in five semiconductors, none an oxide or halide, lay 0.2 eV too near the valence band on average and up to 0.75."}, "notes": ["Only the nearest neighbours are listed, so longer bonds may be left out.", "The remaining notes are on the crystal's structure and ground state.", "The gap in r²SCAN is typically 20 to 30% too narrow, by our tests."], "caution": "Some of these results are doubtful; see the notes after them.", "values": {"host_band_gap_eV": 5.17, "stable_charges": [2, 1, 0, -1], "transition_levels": [{"charges": "+2/+1", "above_valence_band_eV": 1.5, "below_conduction_band_eV": 3.66}, {"charges": "+1/0", "above_valence_band_eV": 2.07, "below_conduction_band_eV": 3.09}, {"charges": "0/-1", "above_valence_band_eV": 3.87, "below_conduction_band_eV": 1.3}]}, "structure": {"cell": {"a": 7.208, "b": 11.119, "c": 4.715, "beta": 116.13}, "sites": [["Ca", "2a", 0, 0, 0], ["Ge", "2a", 0, 0.6865, 0], ["Ge", "2b", 0, 0.5105, 0.5], ["Ge", "4c", 0.2249, 0.286, 0.3173], ["O", "2a", 0, 0.2295, 0], ["O", "4c", 0.1051, 0.8168, 0.8467], ["O", "4c", 0.1441, 0.5718, 0.8755], ["O", "4c", 0.2017, 0.4211, 0.4918], ["O", "4c", 0.2218, 0.6731, 0.4023]], "relaxed_in": "r²SCAN", "starting_structure": "a calculated one from the Open Quantum Materials Database"}, "ground_state": {"method": "r²SCAN", "program": "our DFT code", "energy_above_hull_meV_per_atom": 27, "magnetic_order": "none"}, "notes_on_the_results": {"notes": ["Charges from +3 to −2 were calculated, in a supercell of 70 atoms whose images lie 10.1 Å apart. There, at one mean-value k-point, away from Γ, VASP relaxed 33 defect structures with PBEsol, and then, with r²SCAN, the best at each charge that the defect held. A relaxation stops, often at its first step in the second functional, once it is predicted to gain under 4 meV more in the first or 8 meV in the second, and that gain is counted. One that runs out of steps may have up to 50 meV left. The size correction (after Kumagai and Oba) uses a static permittivity of 11.2 to 12.0 by axis. Of three sites it is on the one that is lowest at a charge of +2, by 0.79 and 1.48 eV in PBEsol. Its other charges were started only there, and on another site its levels may differ.", "VASP then ran HSE06 on six of the defect's structures and on the perfect cell, with the atoms held. Those are the states that were stable in r²SCAN or might become so, with any other spin that lay lowest in PBEsol but that neither of the two could hold, and the hybrid hasn't tested any other charge. The valence-band top is the perfect cell's highest level, moved by r²SCAN's step from its k-point to the true top, and the gap of 5.2 eV is HSE06's by our DFT code.", "As the Fermi level rises through the gap, the defect's charge goes from +2 to +1, then 0, then −1. (+2/+1) lies 1.50 eV above the valence-band top and 3.66 eV below the conduction-band bottom. (+1/0) lies 2.07 eV above the valence-band top and 3.09 eV below the conduction-band bottom. (0/−1) lies 3.87 eV above the valence-band top and 1.30 eV below the conduction-band bottom.", "Counting from the valence-band top, the study from r²SCAN's energies, in the same gap, has (+2/+1) at 1.96 eV; (+1/0) at 2.56 eV; (0/−1) at 4.22 eV.", "At a charge of +2, it has 4 O at 1.65 Å, where Ge had 4 O at 1.74 to 1.77 Å. At a charge of +1, with one unpaired electron and 91% of the atoms' spin on one Cr, it has 4 O at 1.69 to 1.73 Å, where Ge had 4 O at 1.74 to 1.77 Å. At a charge of 0, with two unpaired electrons and 94% of the atoms' spin on one Cr, it has 4 O at 1.74 to 1.86 Å, where Ge had 4 O at 1.74 to 1.77 Å. At a charge of −1, with three unpaired electrons and 96% of the atoms' spin on one Cr, it has 5 O at 1.85 to 2.22 Å, where Ge had 4 O at 1.74 to 1.77 Å, and lies 0.3 Å off the site.", "In HSE06 some of the charge is in a band at a charge of −2, so that state is left out.", "At a charge of +3, HSE06 leaves a force of 1.1 eV/Å, net of any in the perfect cell, on an atom of a localised state that misses being stable by 0.31 eV, so that state might gain up to some tenths of an eV by relaxing.", "At a charge of 0 at least one starting structure didn't settle, or rearranged the whole cell, and is left out. Where Cr has a partly filled d or f shell, its levels are less sure, since its structures and spins come from semilocal functionals, and a hybrid too can misplace such a shell.", "HSE06 often makes so wide a gap too narrow, by a few tenths of an eV or, in the widest, by over 2 eV, so levels may lie further from one edge or both than is given, and one just inside the true gap may be missed."]}, "run_times": {"this_property": ["Our DFT code, r²SCAN single point (14 atoms, 60 k-points): 13 s on 4 vCPUs (AMD EPYC).", "Our DFT code, HSE06 single point with band energies (14 atoms, 36 k-points, bands at 3 k-points): 48 s on 16 vCPUs (AMD EPYC).", "Our DFT code, r²SCAN single point with band energies (14 atoms, 105 k-points, bands at 4 k-points): 20 s on 4 vCPUs (AMD EPYC).", "Our DFT code, r²SCAN DFPT Γ-point phonons, permittivity and Born charges with their ground state (14 atoms, 60 k-points, further k-points of its own for the field's response): 36 s on 16 vCPUs (AMD EPYC).", "pydefect, finite-size charge corrections, 36 runs: 2 to 3 s each on 4 vCPUs (AMD EPYC), summing to 80 s.", "Its runs, timed or not, include those on the perfect crystal, and the semilocal search for the defect's structures."]}}